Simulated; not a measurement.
{"formula": "Ti2Co2CuAl5", "space_group": "P4/mbm", "property": "electric field gradients and quadrupole couplings", "method": {"name": "r²SCAN", "program": "dft", "known_error": "In our tests on 74 crystals, 83 quadrupole couplings of various elements lay typically 10% from the measured ones, and within 25% four times in five, though small ones can be far off."}, "notes": ["The gradients are for atoms at rest. Vzz is the tensor's principal value of largest size. A coupling is the size of eQVzz/h, for the isotope's tabulated quadrupole moment Q (Stone, IAEA, INDC(NDS)-0833, 2021). A site's number counts its element's sites in the structure's order.", "At Ti, Co, Al1 and Al2, a coarser mesh of k-points may change the gradient by up to a quarter, or by 0.04 × 10²¹ V/m² where it is small.", "The remaining notes are on the crystal's structure and ground state.", "r²SCAN puts the magnetic metals Cr, Fe and Co too low in energy beside many of their compounds, so one that has been made can seem unstable, most of all where that element is among its competing phases."], "caution": "Some of these results are doubtful; see the notes after them.", "structure": {"cell": {"a": 8.55, "c": 3.85}, "sites": [["Ti", "4g", 0.176, 0.676, 0], ["Co", "4g", 0.3837, 0.8837, 0], ["Cu", "2a", 0, 0, 0], ["Al", "2c", 0, 0.5, 0.5], ["Al", "8j", 0.0696, 0.2067, 0.5]], "relaxed_in": "r²SCAN", "starting_structure": "a calculated one from the Alexandria database"}, "values": {"sites": {"Ti": {"Vzz_1e21_V_per_m2": -7.17, "asymmetry": 0.12, "isotope": "49Ti", "quadrupole_coupling_size_MHz": 42.8, "highest_NQR_line_MHz": 9.17}, "Co": {"Vzz_1e21_V_per_m2": 3.08, "asymmetry": 0.58, "isotope": "59Co", "quadrupole_coupling_size_MHz": 31.2, "highest_NQR_line_MHz": 6.46}, "Cu": {"Vzz_1e21_V_per_m2": -0.52, "asymmetry": 0.0, "Vzz_axis": "along c", "isotope": "63Cu", "quadrupole_coupling_size_MHz": 2.75, "highest_NQR_line_MHz": 1.37}, "Al1": {"Vzz_1e21_V_per_m2": -3.82, "asymmetry": 0.83, "isotope": "27Al", "quadrupole_coupling_size_MHz": 13.5, "highest_NQR_line_MHz": 3.68}, "Al2": {"Vzz_1e21_V_per_m2": -1.08, "asymmetry": 0.45, "isotope": "27Al", "quadrupole_coupling_size_MHz": 3.83, "highest_NQR_line_MHz": 1.11}}}, "ground_state": {"method": "r²SCAN", "program": "dft", "energy_above_hull_meV_per_atom": 118, "magnetic_order": "none"}, "notes_on_the_results": {"notes": ["By Löwdin's projections, Cu's d orbitals hold 9.72 electrons, and dxy + dx²−y² − (dxz + dyz)/2 − dz² is +0.02, with z along the axis of Vzz. These counts move charge from anions to cations, so they compare only between sites with like neighbours, and to about 0.03 electron. A positive imbalance makes Vzz more positive, but uneven p orbitals, which aren't counted, often outweigh it.", "Where the asymmetry is near 1, Vzz's sign and axis say little."]}, "run_times": {"this_property": ["r²SCAN single point with electric field gradients (20 atoms, 704 k-points): 30 s on 16 vCPUs (Intel Xeon).", "r²SCAN single point with electric field gradients (20 atoms, 288 k-points): 46 s on 4 vCPUs (Intel Xeon).", "r²SCAN single point (20 atoms, 288 k-points): 61 s on 4 vCPUs (Intel Xeon).", "Together these used 15 vCPU-minutes."]}}